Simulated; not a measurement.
{"formula": "FeCo2SnN", "space_group": "P4/mmm", "property": "electric field gradients and quadrupole couplings", "method": {"name": "r²SCAN", "program": "dft", "known_error": "In our tests on 74 crystals, none a known magnet or with a U, 83 quadrupole couplings lay typically 10% from the measured ones, but small ones can be far off, and in four salts with nearly degenerate d orbitals Fe's Mössbauer splittings were mostly 1.6 to 3 times too large."}, "notes": ["The gradients are for atoms at rest. Vzz is the tensor's principal value of largest size. A coupling is the size of eQVzz/h, for the isotope's tabulated quadrupole moment Q (Stone, IAEA, INDC(NDS)-0833, 2021).", "Spin–orbit coupling is left out, which can move the gradients at and beside Sn. In our tests it moved some heavy elements' by next to nothing, and Bi's in Bi₂Se₃ by over half.", "The gradients are those of the magnetic state, whose order, uneven filling of the orbitals or slight distortion can give a site a gradient or an asymmetry that the structure's symmetry forbids. Where it makes a site's atoms differ, the largest is given. An NQR line leaves out the hyperfine field of that order, which would split it.", "The remaining notes are on the crystal's structure and ground state.", "r²SCAN can give a metal moments that are too large, or that the real one lacks, and can choose the wrong order.", "r²SCAN puts the magnetic metals Cr, Fe and Co too low in energy beside many of their compounds, so this crystal's energy above the hull may be too high."], "caution": "Some of these results are doubtful; see the notes after them.", "values": {"sites": {"Fe": {"Vzz_1e21_V_per_m2": -3.11, "asymmetry": 0.0}, "Co": {"Vzz_1e21_V_per_m2": -6.34, "asymmetry": 0.48, "Vzz_axis": "along c", "isotope": "59Co", "quadrupole_coupling_size_MHz": 64.4, "highest_NQR_line_MHz": 13.5}, "Sn": {"Vzz_1e21_V_per_m2": 2.32, "asymmetry": 0.0}, "N": {"Vzz_1e21_V_per_m2": -0.51, "asymmetry": 0.0, "isotope": "14N", "quadrupole_coupling_size_MHz": 0.253, "highest_NQR_line_MHz": 0.19}}}, "structure": {"cell": {"a": 3.842, "c": 3.882}, "sites": [["Fe", "1a", 0, 0, 0], ["Co", "2e", 0, 0.5, 0.5], ["Sn", "1c", 0.5, 0.5, 0], ["N", "1b", 0, 0, 0.5]], "relaxed_in": "r²SCAN", "starting_structure": "a calculated one from the Alexandria database"}, "ground_state": {"method": "r²SCAN", "program": "dft", "energy_above_hull_meV_per_atom": 169, "magnetic_order": "ferrimagnetic", "kind_of_order_is_decided_in_this_method": false}, "notes_on_the_results": {"notes": ["By Löwdin's projections, Co's d orbitals hold 7.93 electrons, and dxy + dx²−y² − (dxz + dyz)/2 − dz² is −0.41, with z along the axis of Vzz. These counts move charge from anions to cations, so they compare only between sites with like neighbours, and to about 0.03 electron. A positive imbalance makes Vzz more positive, but uneven p orbitals, which aren't counted, often outweigh it.", "At Fe, Sn and N, a coarser mesh of k-points may change the gradient by up to a quarter, or by 0.04 × 10²¹ V/m² where it is small.", "The remaining notes are on the crystal's structure and ground state.", "The magnetic order is undecided, since the lowest states are too close to rank with confidence."]}, "run_times": {"this_property": ["r²SCAN single point with electric field gradients (5 atoms, 6,750 k-points, spin-polarised): 48 s on 16 vCPUs (AMD EPYC).", "r²SCAN single point with electric field gradients (5 atoms, 3,136 k-points, spin-polarised): 67 s on 4 vCPUs (AMD EPYC).", "r²SCAN single point (5 atoms, 1,568 k-points, spin-polarised): 50 s on 4 vCPUs (AMD EPYC).", "Together these used 21 vCPU-minutes."]}}